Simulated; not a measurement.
{"guest": "Mo", "face": "ε-TaN(10-11)", "about": "Mo in place of N, from the face inwards. That bears on whether it gathers at the face of a growing film of TaN, or is buried in it. The face was cut from the crystal with a = 5.21, c = 2.91 Å, with N outermost.", "method": "Plane-wave PAW DFT in VASP 6.6.1, with its usual datasets at 450 eV. rev-vdW-DF2 made the structures, from the proposals of the learned potential PET-MAD. RPBE, BEEF-vdW and r²SCAN+rVV10 are single points on those, with all lengths scaled to each one's own lattice. The face is an ideal one, in a small cell with no other defect, and energies are electronic unless they say otherwise. The slab is Ta45N45, 11.6 Å thick with its lowest 33 atoms held, in a cell of 0.84 nm² by 25.2 Å. Its k-mesh is 2×2 shifted for structures and 4×4 shifted for energies, which are extrapolated from a Gaussian smearing of 0.2 eV, and have a dipole correction. The slab's runs have no spin, and each state was tested for a magnet from one start in rev-vdW-DF2. Against rev-vdW-DF2's, lengths are +0.8% in RPBE, +0.4% in BEEF-vdW, -0.2% in r²SCAN+rVV10. The guest is counted from solid Mo, and the atom that it replaces from NH3 less 3/2 H2, in the gas, which needn't be in equilibrium with this compound.", "search": "One N atom was replaced in each of 4 of its planes. At each site, PET-MAD relaxed 32 starts up to 1.5 Å off the site, and DFT the lowest one or two that stayed within 2.4 Å of it and left the other atoms on theirs. Any structure in which whole planes of the film had slid was set aside, even if lower, since these values are for the unfaulted film. The guest may be lower between the atoms, on top of the face, or where a neighbour has filled the site, none of which is sought here, and nor is any barrier.", "known_errors": ["Our check against measurements, mostly quoted ones, had only lone atoms in pure metals, with no halogen and only two on a lattice site. It added the interstitials' zero-point energies. For the deepest H's energy against the enthalpy of solution in the bulk, in 14 cases (H), rev-vdW-DF2 was off by a mean 0.11 eV (24% of their mean size), and by 21% in the changes between them, which met our mark. The first figure is 42% in RPBE, 52% in BEEF-vdW and 23% in r²SCAN+rVV10. For the face's state against the deepest, beside the enthalpy of segregation, in 15 cases (C, S, Si and H), rev-vdW-DF2 was off by a mean 0.29 eV (23% of their mean size), and by 56% in the changes between them, which missed our mark. The first figure is 25% in RPBE, 25% in BEEF-vdW and 30% in r²SCAN+rVV10. Those on a lattice site were off by 0.70 eV (50%) and 0.75 eV (79%), against measurements that we had marked beforehand as weak.", "In random samples, the differences between a case's states and tops moved by a mean 0.01 eV (1% of their mean size) and at most 0.10 eV, in 174 cases, with two more k-points each way in rev-vdW-DF2. Lone atoms' formation energies then moved by a mean 0.01 eV (1% of their mean size) and at most 0.14 eV, in 171 cases. The Bader charges' grid wasn't tested.", "Our DFT code, a second code with its own datasets, differed on the energies between states and tops by a mean 0.02 eV (1% of their mean size) and at most 0.14 eV, in 122 cases, and in r²SCAN+rVV10 by a mean 0.02 eV (1% of their mean size) and at most 0.15 eV, in 122 cases. It didn't repeat the formation energies.", "On lattice sites, a larger slab moved those differences in rev-vdW-DF2 by a mean 0.11 eV (13% of their mean size) and at most 0.53 eV, in 18 cases, and the formation energies by a mean 0.09 eV (5% of their mean size) and at most 0.59 eV, in 20 cases.", "Between the atoms, a larger slab moved those differences in rev-vdW-DF2 by a mean 0.08 eV (4% of their mean size) and at most 0.37 eV, in 9 cases, and the formation energies by a mean 0.05 eV (4% of their mean size) and at most 0.20 eV, in 9 cases.", "With three times the starts, on the same potential, 1 of 119 states and 1 of 15 tops were new or over 0.05 eV lower."], "sites": [{"site_under_the_outermost_atoms_Å": 0.0, "the_guest_lies": "beside or over the vacancy, rather than in it", "formation_energy_eV": {"rev-vdW-DF2": 3.89, "RPBE": 3.37, "BEEF-vdW": 3.66, "r²SCAN+rVV10": 4.01, "range": "0.64 eV, 17% of their mean size", "signs": "agree"}, "energy_over_that_at_4.8_Å_eV": {"rev-vdW-DF2": -5.09, "RPBE": -4.8, "BEEF-vdW": -4.99, "r²SCAN+rVV10": -5.4, "range": "0.60 eV, 12% of their mean size", "signs": "agree"}, "in_rev-vdW-DF2": {"move_off_the_site_Å": 1.23, "height_over_the_clean_face's_outermost_atoms_Å": 0.68, "nearest_neighbours_Å": {"N": [2.19], "Ta": [2.51, 2.52, 3.03]}, "bader_charge_e": -0.23, "largest_move_of_a_film_atom_Å": 0.14, "it_and_its_neighbours_Å": "Mo 0.00 0.00 0.68; N -0.66 1.50 -0.77; Ta 1.92 -0.31 -0.90; Ta -1.45 -0.41 -1.33; Ta 0.04 -2.77 -0.56"}}, {"site_under_the_outermost_atoms_Å": 0.8, "the_guest_lies": "beside or over the vacancy, rather than in it", "formation_energy_eV": {"rev-vdW-DF2": 2.97, "RPBE": 2.32, "BEEF-vdW": 2.68, "r²SCAN+rVV10": 3.01, "range": "0.69 eV, 25% of their mean size", "signs": "agree"}, "energy_over_that_at_4.8_Å_eV": {"rev-vdW-DF2": -6.02, "RPBE": -5.86, "BEEF-vdW": -5.97, "r²SCAN+rVV10": -6.4, "range": "0.54 eV, 9% of their mean size", "signs": "agree"}, "in_rev-vdW-DF2": {"move_off_the_site_Å": 1.28, "height_over_the_clean_face's_outermost_atoms_Å": 0.36, "nearest_neighbours_Å": {"N": [2.16], "Ta": [2.54, 2.57, 2.67, 2.97]}, "bader_charge_e": -0.25, "largest_move_of_a_film_atom_Å": 0.19, "it_and_its_neighbours_Å": "Mo 0.00 0.00 0.36; N 0.59 -2.06 0.10; Ta -0.96 -1.65 -1.32; Ta 1.59 1.82 -0.53; Ta -1.93 1.38 -0.87; Ta 2.29 -1.42 -0.88"}}, {"site_under_the_outermost_atoms_Å": 2.4, "outcome": "No minimum was found with the guest on that site. DFT's starts ended 4 with one of the film's atoms moved by over 1.5 Å."}, {"site_under_the_outermost_atoms_Å": 4.8, "the_guest_lies": "beside or over the vacancy, rather than in it", "formation_energy_eV": {"rev-vdW-DF2": 8.99, "RPBE": 8.18, "BEEF-vdW": 8.65, "r²SCAN+rVV10": 9.41, "range": "1.23 eV, 14% of their mean size", "signs": "agree"}, "in_rev-vdW-DF2": {"move_off_the_site_Å": 0.95, "height_over_the_clean_face's_outermost_atoms_Å": -4.32, "nearest_neighbours_Å": {"Ta": [2.25, 2.35, 2.57, 2.7, 2.73, 3.01, 3.07], "N": [2.3, 2.31]}, "bader_charge_e": -0.4, "largest_move_of_a_film_atom_Å": 0.67, "it_and_its_neighbours_Å": "Mo 0.00 0.00 -4.32; Ta 1.15 0.64 -6.15; N -0.01 1.09 -2.29; N 0.76 -2.18 -4.20; Ta -0.31 -1.24 -2.35; Ta -1.75 1.73 -3.59; Ta -1.09 -2.28 -5.28; Ta 1.71 1.83 -3.25; Ta -2.40 0.33 -6.12; Ta 2.67 -1.35 -3.63"}}], "doubts": ["Some of these results are doubtful; see the notes after them."], "notes_on_the_results": {"doubts": ["The state at 4.8 Å isn't the lowest that was found. A structure with one of the film's atoms moved by over 1.5 Å lies 1.74 eV lower, in rev-vdW-DF2 on the structures' mesh, and such structures weren't sought for themselves."]}, "run_times": ["rev-vdW-DF2 single points on a crystal at several volumes in VASP, 2 runs (1 to 6 atoms): 353 to 472 s each on 16 vCPUs (AMD EPYC).", "RPBE single points on a crystal at several volumes in VASP, 2 runs (1 to 6 atoms): 25 to 100 s each on 16 vCPUs (AMD EPYC).", "BEEF-vdW single points on a crystal at several volumes in VASP, 2 runs (1 to 6 atoms): 420 to 478 s each on 16 vCPUs (AMD EPYC).", "r²SCAN+rVV10 single points on a crystal at several volumes in VASP, 2 runs (1 to 6 atoms): 94 to 345 s each on 16 vCPUs (AMD EPYC, Intel Xeon).", "a search with the learned potential PET-MAD, 5 runs (90 atoms): 85 to 167 s each on 16 vCPUs (AMD EPYC, Intel Xeon).", "rev-vdW-DF2 relaxation of a slab in VASP, with the learned potential PET-MAD choosing the steps, 10 runs (90 atoms): 694 to 3,459 s each on 16 vCPUs (AMD EPYC, Intel Xeon).", "rev-vdW-DF2 single point on a slab in VASP, with Bader's charges by critic2, 4 runs (90 atoms): 1,078 to 1,646 s each on 16 vCPUs (AMD EPYC, Intel Xeon).", "RPBE, BEEF-vdW and r²SCAN+rVV10 single points on a slab in VASP, 4 runs (90 atoms): 4,171 to 7,377 s each on 16 vCPUs (AMD EPYC, Intel Xeon).", "rev-vdW-DF2 test for spin in VASP, 4 runs (90 atoms): 1,275 to 1,578 s each on 16 vCPUs (AMD EPYC, Intel Xeon).", "rev-vdW-DF2 relaxation of a molecule, and its single points in four functionals, in VASP, 2 runs (2 to 4 atoms): 132 to 197 s each on 16 vCPUs (AMD EPYC, Intel Xeon)."]}